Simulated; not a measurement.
{"formula": "RuS2", "space_group": "Pa-3", "property": "shifts of the vibrations at Γ with pressure", "method": {"name": "harmonic modes at Γ, from force constants by perturbation theory in r²SCAN, in cells with 2% less and more volume, with the shape and atoms relaxed", "program": "Our DFT code, with our own scripts for the modes and their slopes", "known_error": "In our tests on 14 insulators without moments, half of 62 measured slopes, all under 10 cm⁻¹ per GPa, were met within 0.4, and nine in ten within 1.1."}, "notes": ["A Grüneisen parameter is −d ln ν/d ln V, and a slope is that times the frequency over the bulk modulus, both at zero pressure and 0 K.", "Polar modes are taken at their transverse frequencies.", "In our tests, two codes' Grüneisen parameters differed by up to 0.15 for lines above 170 cm⁻¹, and mostly by up to 0.4 for those from 90 to 150, and none under 90 was compared."], "values": {"highest_mode_slope_cm-1_per_GPa": 3.5, "highest_mode_gruneisen_parameter": 1.51, "least_gruneisen_parameter_of_modes_from_50_cm-1": 0.89, "modes": [{"frequency_cm-1": 176, "symmetry": "Au", "allowed_in": "neither Raman nor infrared", "gruneisen_parameter": 1.38, "slope_cm-1_per_GPa": 1.3, "kinetic_energy_and_motion": "Ru 87%"}, {"frequency_cm-1": 182, "symmetry": "Tu", "allowed_in": "infrared", "gruneisen_parameter": 1.32, "slope_cm-1_per_GPa": 1.3, "kinetic_energy_and_motion": "Ru 85%, S 15%"}, {"frequency_cm-1": 199, "symmetry": "Eu", "allowed_in": "neither Raman nor infrared", "gruneisen_parameter": 1.2, "slope_cm-1_per_GPa": 1.3, "kinetic_energy_and_motion": "Ru 86%"}, {"frequency_cm-1": 231, "symmetry": "Tu", "allowed_in": "infrared", "gruneisen_parameter": 2.2, "slope_cm-1_per_GPa": 2.8, "kinetic_energy_and_motion": "Ru 91%"}, {"frequency_cm-1": 322, "symmetry": "Au", "allowed_in": "neither Raman nor infrared", "gruneisen_parameter": 0.89, "slope_cm-1_per_GPa": 1.6, "kinetic_energy_and_motion": "S 87%"}, {"frequency_cm-1": 330, "symmetry": "Tu", "allowed_in": "infrared", "gruneisen_parameter": 1.62, "slope_cm-1_per_GPa": 2.9, "kinetic_energy_and_motion": "S 79%, Ru 21%"}, {"frequency_cm-1": 354, "symmetry": "Eu", "allowed_in": "neither Raman nor infrared", "gruneisen_parameter": 2.0, "slope_cm-1_per_GPa": 3.9, "kinetic_energy_and_motion": "S 86%"}, {"frequency_cm-1": 360, "symmetry": "Tu", "allowed_in": "infrared", "gruneisen_parameter": 1.2, "slope_cm-1_per_GPa": 2.4, "kinetic_energy_and_motion": "S 96%"}, {"frequency_cm-1": 363, "symmetry": "Eg", "allowed_in": "Raman", "gruneisen_parameter": 1.47, "slope_cm-1_per_GPa": 2.9, "kinetic_energy_and_motion": "S 100%"}, {"frequency_cm-1": 364, "symmetry": "Tg", "allowed_in": "Raman", "gruneisen_parameter": 1.57, "slope_cm-1_per_GPa": 3.1, "kinetic_energy_and_motion": "S 100%"}, {"frequency_cm-1": 369, "symmetry": "Ag", "allowed_in": "Raman", "gruneisen_parameter": 1.8, "slope_cm-1_per_GPa": 3.6, "kinetic_energy_and_motion": "S 100%; stretches S–S"}, {"frequency_cm-1": 372, "symmetry": "Tu", "allowed_in": "infrared", "gruneisen_parameter": 1.74, "slope_cm-1_per_GPa": 3.5, "kinetic_energy_and_motion": "S 61%, Ru 39%"}, {"frequency_cm-1": 396, "symmetry": "Tg", "allowed_in": "Raman", "gruneisen_parameter": 1.61, "slope_cm-1_per_GPa": 3.5, "kinetic_energy_and_motion": "S 100%; stretches S–S"}, {"frequency_cm-1": 430, "symmetry": "Tg", "allowed_in": "Raman", "gruneisen_parameter": 1.51, "slope_cm-1_per_GPa": 3.5, "kinetic_energy_and_motion": "S 100%"}], "bulk_modulus_GPa": 183}, "structure": {"cell": {"a": 5.632}, "sites": [["Ru", "4a", 0, 0, 0], ["S", "8c", 0.3879, 0.3879, 0.3879]], "relaxed_in": "r²SCAN", "starting_structure": "a measured one from the Crystallography Open Database"}, "ground_state": {"method": "r²SCAN", "program": "our DFT code", "energy_above_hull_meV_per_atom": 0, "magnetic_order": "none"}, "notes_on_the_results": {"notes": ["A separate calculation of its harmonic spectrum, by frozen waves, found no imaginary mode at its own wavevectors.", "The remaining notes are on the crystal's structure and ground state.", "An estimate puts this formula's other structure higher. It rests on a stored DFT result in ABINIT's r²SCAN, shifted by a fit to the scale of our DFT code's r²SCAN. Only the shift depends on a structure that a learned potential relaxed.", "At its size, the gap in r²SCAN is typically 20 to 40% too narrow, by our tests, and can be under half the real one."]}, "run_times": {"this_property": ["Our DFT code, r²SCAN relaxation in a fixed cell, 3 runs (12 atoms, 250 k-points, 2 steps): 5 to 6 s each on 16 vCPUs (AMD EPYC), summing to 17 s.", "Our DFT code, r²SCAN DFPT Γ-point phonons with their ground state, 3 runs (12 atoms, 128 k-points): 20 s each on 16 vCPUs (AMD EPYC), summing to 60 s.", "Together these used 21 vCPU-minutes."]}}